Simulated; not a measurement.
{"material": "P6₃/mmc PtSb(10-11) on P-3m1 ZrTe₂(0001)", "family": "joints between two conductors", "design": {"substrate": "ZrTe2", "film": "PtSb", "fit": 1}, "method": "One abrupt interface between two stoichiometric slabs in vacuum, at 0 K, with the film strained to the substrate. Indices are on the axes of each space group's standard setting. Each crystal was relaxed beforehand in r²SCAN+rVV10 in VASP. The learned potential PET-MAD ranked its faces and endings, and with D3 chose the arrangement, and but for magnetic metals and some other magnets set the film's thinning and inner displacements and each slab's far face, which DFT holds as they are. r²SCAN+rVV10 in our DFT code (PAW, 480 eV, dipole correction) relaxed up to 6 Å on each side of the interface, and the same atoms of each slab alone, for up to three pairs of endings. The values are those of the pair with the highest work of separation less the cost of its two cuts, which is the potential's less what the bare slabs gain in DFT.", "check_against_measurements": {"summary": "The works were compared with published values for 30 pairs. The 6 pairs of solid elements, whose values rest on estimated surface energies, were 0.27 J/m² off (root mean square), but the 24 of a metal on a carbide, nitride or boride, mostly measured as liquid drops and then raised by 28% (the median by which the solid metals' calculated surface energies exceed their liquids' measured surface tensions), were 1.3 J/m² too high on average, and their differences hardly beat predicting none (1.15 against 1.26 J/m²). The work functions of 41 faces, nearly all of elements, were 0.31 eV off, and 0.11 eV too low on average. Works between other compounds, and the distance, are unchecked. About a fifth of the library was added after this comparison: most of its magnets, ordered alloys and semimetals, every crystal of over 24 atoms, and those with Pr, Nd or a noble gas.", "properties": {"work of separation": {"bar": "missed, with an error in a change of 1.18 J/m², against a bar of 0.45 and 1.44 for predicting no change", "least_change_taken_as_resolved": "1.45 J/m²"}, "contact potential": {"bar": "missed, with an error in a change of 0.41 eV, against a bar of 0.30 and 0.82 for predicting no change", "least_change_taken_as_resolved": "0.45 eV"}}}, "warnings": ["Nothing tests how far the two crystals would react in time, or whether this interface could be grown. Other faces, endings or oxygen contents can give very different values."], "caution": "Some of these results are doubtful; see the notes after them.", "substrate": {"formula": "ZrTe2", "space_group": "P-3m1", "lattice_lengths_A": [3.989, 3.989, 6.779], "face": "(0001)", "cells_in_the_ending": 1, "outer_planes_before_relaxing": "Te, Zr at 1.8 Å", "on_the_relaxed_bare_face": "each element's outermost atom lies at a depth of 0.0 Å for Te and 1.8 Å for Zr", "bare_work_function_eV": 5.01}, "film": {"formula": "PtSb", "space_group": "P6_3/mmc", "lattice_lengths_A": [4.16, 4.16, 5.52], "face": "(10-11)", "cells_in_the_ending": 1, "outer_planes_before_relaxing": "Pt, PtSb at 1.4 Å, Sb at 1.8 Å", "on_the_relaxed_bare_face": "each element's outermost atom lies at a depth of 0.0 Å for Pt and 0.5 Å for Sb", "note": "The lattice lengths are the unstrained crystal's, and the bare levels the strained film's.", "bare_work_function_eV": 5.03}, "fit": "5 cells of PtSb(10-11) on 10 of ZrTe₂(0001), with [2-1-1-3] along [1-100], in 137.8 Å² and 140 atoms; the film is strained by +1.9% and −1.4% in the plane and +0.1% along its normal", "values": {"work_of_separation_J_per_m2": 0.78, "shortest_distance_across_A": 2.61, "contact_potential_eV": 0.02}, "standard_errors": {}, "definitions": {"work_of_separation_J_per_m2": "The energy to part the interface into two relaxed slabs, with the film still strained.", "shortest_distance_across_A": "The shortest distance between an atom of the substrate and one of the film.", "contact_potential_eV": "The film's work function less the substrate's, on the bare faces that join."}, "search": ["the learned potential PET-MAD, with D3's dispersion, relaxed 32 placings of 2 pairs of endings, and has a work of separation of 0.90 J/m² for this one", "ZrTe₂ ends, before relaxing and in one cell of its face, in Te, Zr at 1.8 Å", "PtSb ends, before relaxing and in one cell of its face, in Pt, PtSb at 1.4 Å, Sb at 1.8 Å"], "other_endings": ["in the same DFT with PtSb ending in PtSb, Sb at 0.5 Å, Pt at 1.8 Å, which ranks 0.35 J/m² behind: contact potential −0.32 eV and work of separation 0.43 J/m², with a bare work function of 4.69 eV for PtSb and Pt–Te nearest across (its joined cell's furthest atom, of Pt, moved 0.41 Å)"], "bonding": "shortest distance across 2.61 Å (Pt–Te, the film's atom first); contacts within 1.17 times their covalent radii and 0.7 Å of both atoms' shortest: Pt–Te 6.5 per nm² at 2.61–3.12 Å, Pt–Zr 0.7 per nm² at 3.39 Å", "structure": {"cell_A": [[0.0, 6.908, 0.0], [-19.943, 0.0, 0.0], [0.0, 0.0, 36.0]], "symbols": "Te Zr Te Te Zr Te Te Zr Te Te Zr Te Te Zr Te Te Zr Te Te Zr Te Te Zr Te Te Zr Te Te Zr Te Te Zr Te Te Zr Te Te Zr Te Te Zr Te Te Zr Te Te Zr Te Te Zr Te Te Zr Te Te Zr Te Te Zr Te Sb Pt Sb Pt Sb Pt Sb Pt Sb Pt Sb Pt Sb Pt Sb Pt Sb Pt Sb Pt Sb Pt Sb Pt Sb Pt Sb Pt Sb Pt Sb Pt Sb Pt Sb Pt Sb Pt Sb Pt Sb Pt Sb Pt Sb Pt Sb Pt Sb Pt Sb Pt Sb Pt Sb Pt Sb Pt Sb Pt Sb Pt Sb Pt Sb Pt Sb Pt Sb Pt Sb Pt Sb Pt Sb Pt Sb Pt Sb Pt", "substrate_atoms": 60, "positions_from_the_learned_potential_A": [[-13.97, 1.15, 6.53], [-15.97, 6.89, 8.29], [-15.97, 2.3, 10.06], [-14.07, 1.12, 13.37], [-15.99, 6.86, 15.21], [-15.91, 2.26, 16.95], [-15.96, 4.6, 6.53], [-17.96, 3.44, 8.29], [-17.96, 5.75, 10.06], [-16.04, 4.59, 13.4], [-17.95, 3.34, 15.19], [-18.02, 5.65, 16.98], [-9.98, 1.15, 6.53], [-11.98, 6.89, 8.29], [-11.98, 2.3, 10.06], [-10.08, 1.17, 13.22], [-12.0, 0.04, 15.06], [-11.86, 2.4, 16.81], [-11.97, 4.6, 6.53], [-13.97, 3.44, 8.29], [-13.97, 5.75, 10.06], [-12.1, 4.67, 13.27], [-14.02, 3.44, 15.09], [-13.92, 5.7, 16.96], [-5.99, 1.15, 6.53], [-7.99, 6.89, 8.29], [-7.99, 2.3, 10.06], [-5.98, 1.16, 13.15], [-8.01, 6.89, 14.86], [-7.98, 2.33, 16.57], [-7.98, 4.6, 6.53], [-9.98, 3.44, 8.29], [-9.98, 5.75, 10.06], [-8.01, 4.62, 13.1], [-10.02, 3.55, 14.88], [-9.94, 5.8, 16.74], [-2.0, 1.15, 6.53], [-4.0, 6.89, 8.29], [-4.0, 2.3, 10.06], [-1.89, 1.18, 13.37], [-4.03, 0.01, 14.92], [-4.1, 2.31, 16.68], [-3.99, 4.6, 6.53], [-6.0, 3.44, 8.29], [-5.99, 5.75, 10.06], [-3.85, 4.59, 13.26], [-5.99, 3.51, 14.85], [-6.06, 5.76, 16.66], [-17.95, 1.15, 6.53], [-0.01, 6.89, 8.29], [-0.01, 2.3, 10.06], [-18.0, 1.08, 13.45], [-0.08, 0.05, 15.3], [-0.01, 2.39, 17.12], [-0.01, 4.6, 6.53], [-2.01, 3.44, 8.29], [-2.01, 5.75, 10.06], [-19.89, 4.66, 13.48], [-1.92, 3.46, 15.16], [-2.23, 5.78, 16.93], [-1.88, 2.38, 29.47], [-19.27, 3.34, 29.04], [-0.8, 5.56, 29.05], [-0.1, 1.0, 27.77], [-19.29, 3.3, 26.43], [-0.8, 5.68, 26.27], [-2.24, 1.18, 26.05], [-1.5, 3.47, 24.74], [-0.72, 5.79, 23.48], [-2.16, 1.28, 23.23], [-19.58, 2.25, 22.91], [-18.84, 4.56, 21.7], [-2.07, 1.36, 20.42], [-19.5, 2.34, 20.09], [-1.01, 4.78, 20.02], [-0.29, 6.9, 18.52], [-5.87, 3.76, 29.47], [-3.32, 4.72, 29.04], [-4.79, 0.03, 29.05], [-4.09, 2.38, 27.77], [-3.34, 4.68, 26.43], [-4.79, 0.15, 26.27], [-6.23, 2.56, 26.05], [-5.49, 4.85, 24.74], [-4.72, 0.25, 23.46], [-6.17, 2.62, 23.26], [-3.63, 3.65, 23.01], [-2.85, 5.99, 21.76], [-6.11, 2.81, 20.55], [-3.54, 3.8, 20.32], [-5.05, 6.06, 19.95], [-4.35, 1.5, 19.16], [-9.86, 5.14, 29.47], [-7.31, 6.1, 29.04], [-8.78, 1.41, 29.05], [-8.08, 3.76, 27.77], [-7.33, 6.06, 26.43], [-8.77, 1.53, 26.27], [-10.22, 3.94, 26.05], [-9.47, 6.23, 24.74], [-8.73, 1.64, 23.47], [-10.19, 4.01, 23.23], [-7.64, 5.01, 23.03], [-6.92, 0.42, 21.75], [-10.19, 4.08, 20.44], [-7.58, 5.1, 20.31], [-9.07, 0.44, 19.95], [-8.33, 2.77, 19.13], [-13.85, 6.52, 29.47], [-11.3, 0.57, 29.04], [-12.77, 2.79, 29.05], [-12.07, 5.14, 27.77], [-11.32, 0.53, 26.43], [-12.76, 2.92, 26.27], [-14.21, 5.32, 26.05], [-13.46, 0.71, 24.74], [-12.72, 3.02, 23.49], [-14.18, 5.41, 23.27], [-11.62, 6.38, 23.04], [-10.9, 1.76, 21.76], [-14.12, 5.5, 20.53], [-11.6, 6.44, 20.3], [-13.05, 1.9, 20.05], [-12.41, 4.18, 18.92], [-17.84, 1.0, 29.47], [-15.29, 1.96, 29.04], [-16.76, 4.17, 29.05], [-16.06, 6.52, 27.77], [-15.31, 1.91, 26.43], [-16.75, 4.3, 26.27], [-18.2, 6.7, 26.05], [-17.45, 2.09, 24.74], [-16.73, 4.41, 23.47], [-18.15, 6.8, 23.22], [-15.62, 0.88, 23.02], [-14.85, 3.18, 21.8], [-18.11, 6.89, 20.4], [-15.59, 1.03, 20.32], [-16.96, 3.39, 19.97], [-16.19, 5.7, 18.91]], "relaxed_positions_A": [[-13.97, 1.15, 6.53], [-15.97, 6.89, 8.29], [-15.97, 2.3, 10.06], [-14.05, 1.15, 13.34], [-16.0, 6.88, 15.15], [-15.95, 2.27, 16.89], [-15.96, 4.6, 6.53], [-17.96, 3.44, 8.29], [-17.96, 5.75, 10.06], [-16.03, 4.61, 13.36], [-17.97, 3.38, 15.12], [-18.01, 5.66, 16.93], [-9.98, 1.15, 6.53], [-11.98, 6.89, 8.29], [-11.98, 2.3, 10.06], [-10.06, 1.2, 13.21], [-11.99, 0.04, 15.02], [-11.86, 2.41, 16.79], [-11.97, 4.6, 6.53], [-13.97, 3.44, 8.29], [-13.97, 5.75, 10.06], [-12.08, 4.68, 13.26], [-14.01, 3.43, 15.07], [-13.92, 5.71, 16.93], [-5.99, 1.15, 6.53], [-7.99, 6.89, 8.29], [-7.99, 2.3, 10.06], [-5.98, 1.2, 13.13], [-8.0, 6.93, 14.87], [-7.98, 2.34, 16.6], [-7.98, 4.6, 6.53], [-9.98, 3.44, 8.29], [-9.98, 5.75, 10.06], [-8.0, 4.65, 13.11], [-9.98, 3.55, 14.88], [-9.93, 5.8, 16.7], [-2.0, 1.15, 6.53], [-4.0, 6.89, 8.29], [-4.0, 2.3, 10.06], [-1.92, 1.18, 13.31], [-4.05, 0.01, 14.88], [-4.09, 2.29, 16.69], [-3.99, 4.6, 6.53], [-6.0, 3.44, 8.29], [-5.99, 5.75, 10.06], [-3.9, 4.61, 13.21], [-5.97, 3.51, 14.86], [-6.04, 5.77, 16.65], [-17.95, 1.15, 6.53], [-0.01, 6.89, 8.29], [-0.01, 2.3, 10.06], [-17.99, 1.1, 13.4], [-0.08, 0.03, 15.2], [-0.06, 2.36, 17.0], [-0.01, 4.6, 6.53], [-2.01, 3.44, 8.29], [-2.01, 5.75, 10.06], [-19.92, 4.66, 13.39], [-1.97, 3.46, 15.09], [-2.17, 5.78, 16.87], [-1.86, 2.33, 29.52], [-19.25, 3.29, 29.09], [-0.78, 5.5, 29.09], [-0.09, 0.94, 27.82], [-19.27, 3.24, 26.48], [-0.78, 5.63, 26.32], [-2.22, 1.12, 26.1], [-1.48, 3.42, 24.78], [-0.69, 5.77, 23.52], [-2.14, 1.28, 23.27], [-19.56, 2.25, 22.99], [-18.85, 4.55, 21.72], [-2.06, 1.34, 20.43], [-19.48, 2.27, 20.25], [-1.04, 4.82, 20.03], [-0.35, 7.0, 18.58], [-5.85, 3.71, 29.52], [-3.3, 4.67, 29.09], [-4.77, -0.02, 29.09], [-4.07, 2.33, 27.82], [-3.32, 4.63, 26.48], [-4.77, 0.1, 26.32], [-6.21, 2.51, 26.1], [-5.47, 4.8, 24.78], [-4.7, 0.23, 23.48], [-6.12, 2.61, 23.27], [-3.61, 3.65, 23.05], [-2.79, 6.0, 21.8], [-6.11, 2.77, 20.53], [-3.55, 3.81, 20.38], [-5.05, 6.06, 20.0], [-4.32, 1.49, 19.18], [-9.84, 5.09, 29.52], [-7.29, 6.05, 29.09], [-8.76, 1.36, 29.09], [-8.06, 3.71, 27.82], [-7.31, 6.01, 26.48], [-8.75, 1.48, 26.32], [-10.2, 3.89, 26.1], [-9.45, 6.18, 24.78], [-8.72, 1.62, 23.49], [-10.17, 4.03, 23.2], [-7.63, 4.99, 23.07], [-6.93, 0.41, 21.81], [-10.2, 4.05, 20.41], [-7.57, 5.07, 20.39], [-9.08, 0.4, 19.98], [-8.34, 2.74, 19.16], [-13.83, 6.47, 29.52], [-11.28, 0.52, 29.09], [-12.75, 2.74, 29.09], [-12.05, 5.09, 27.82], [-11.3, 0.48, 26.48], [-12.74, 2.86, 26.32], [-14.19, 5.27, 26.1], [-13.44, 0.66, 24.78], [-12.7, 3.01, 23.52], [-14.19, 5.4, 23.29], [-11.61, 6.37, 23.08], [-10.92, 1.76, 21.8], [-14.12, 5.47, 20.54], [-11.59, 6.4, 20.38], [-13.07, 1.89, 20.09], [-12.44, 4.16, 18.9], [-17.82, 0.95, 29.52], [-15.27, 1.9, 29.09], [-16.74, 4.12, 29.09], [-16.04, 6.47, 27.82], [-15.29, 1.86, 26.48], [-16.73, 4.25, 26.32], [-18.18, 6.65, 26.1], [-17.43, 2.04, 24.78], [-16.72, 4.39, 23.5], [-18.13, 6.8, 23.2], [-15.61, 0.87, 23.09], [-14.85, 3.17, 21.82], [-18.1, 6.86, 20.4], [-15.58, 0.95, 20.4], [-16.95, 3.36, 20.01], [-16.2, 5.68, 18.89]], "largest_force_eV_per_A": 0.056}, "notes_on_the_results": {"warnings": ["ZrTe₂ has few states at its Fermi level, which its faces, strain or doping can therefore move, and it's calculated without spin–orbit coupling."]}, "run_times": ["structure search with the learned potential PET-MAD and D3 (140 atoms): 223 s on 16 vCPUs (AMD EPYC).", "r²SCAN+rVV10 relaxation of a slab in our DFT code, 5 runs (60 to 140 atoms): 49 to 536 s each on 16 vCPUs (AMD EPYC, Intel Xeon).", "r²SCAN+rVV10 single point of a slab in our DFT code, 2 runs (140 atoms): 467 s each on 60 vCPUs (Intel Xeon).", "r²SCAN+rVV10 single point of a slab in our DFT code, 3 runs (60 to 80 atoms): 76 to 303 s each on 16 vCPUs (AMD EPYC)."]}